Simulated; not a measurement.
{"property": "XPS core-level shifts at a defect", "host": "crystalline InGaZnO₄, with Ga and Zn ordered in rows", "formula": "InGaZnO4", "space_group": "P2/m", "defect": "Sn on a site of Ga next to Zn on a site of Ga", "symbol": "Sn_Ga–Zn_Ga(0)", "charge": 0, "series": ["Core-level shifts of Sn in crystalline InGaZnO₄, with Ga and Zn ordered in rows", "Core-level shifts of the host's atoms around a guest on a site of Ga next to Zn on a site of Ga in crystalline InGaZnO₄, with Ga and Zn ordered in rows"], "method": "Every value is calculated by DFT, and not measured, in the plane-wave PAW program VASP 6.6.1. The cell has 168 sites, on a lattice from r²SCAN in our DFT code, with one mean-value k-point, a cutoff of 410 eV, a finer grid for the density than usual and the PAW files Ga_d_GW, In_d, O, Sn_d and Zn. The start is the lowest state of this charge in an earlier search of many sites, shapes and spins, in r²SCAN and HSE06. Its relaxation is in the meta-GGA r²SCAN, as a closed shell. That state's bonds, charges and core levels are used to choose at most three atoms, within 5.5 Å of the defect. On that structure, r²SCAN, the screened hybrid HSE06 and the GGA PBEsol give each one's binding energy as the difference of two total energies (ΔSCF), without and with a whole core hole. Its electron leaves the cell, the valence electrons relax, and the atoms and the other core electrons are held. The hole has no spin, and there is no spin–orbit coupling. Such an energy holds a constant of the PAW file, so only its shift is given, from a reference in the same supercell. Our own code aligns each cell with the perfect one by its far atoms' core levels, and takes out the potential of a charged defect's images, as Kumagai and Oba's point charges (Phys. Rev. B 89, 195205) in the crystal's calculated static permittivity. Bader charges are from critic2, with the smooth valence density summed in the whole density's basins, so they can differ from all-electron ones. The warm-ups start from neutral atoms' density, which in a charged cell draws a harmless warning from VASP's mixer (BRMIX).", "definitions": "A positive shift is to a higher binding energy. It's that between two peaks of one sample, with one Fermi level, in the limit of few defects. A defect that moves the Fermi level also moves all the peaks together, which isn't counted. A charged defect's own potential is counted, with no screening by free carriers or by a nearby defect of the other sign. The initial-state part is from the Kohn–Sham core level in the ground state, and the screening part is the rest, which is negative where the electrons screen the hole better than at the reference. The final state is the one that an SCF with a closed shell reached, and there are no satellites, widths or intensities. Few atoms lie beside a dilute defect, so a shift doesn't show that its peak could be seen. A small v is a vacancy.", "lab_check": "This method missed its lab check, whose mark was a mean miss of 25%. On 36 shifts of a host's atom with one or two known bonds changed, r²SCAN's mean miss was 0.63 eV, or 56% of the measured shifts' mean size (59% in HSE06 and 52% in PBEsol). Of the 34 that were measured at 0.3 eV or more, it gave 33 the right sign and 1 almost no shift, but it gave the smaller shift of Si–H in silicon the wrong sign. All are lines of O, C, Si, Ge or As, so no metal's line was checked, and none was measured at a lone defect in a bulk crystal. They are of the same bond at a surface, at an interface or in a film, where its strain, screening and charge differ. Our shift was too large in 13 of the 14 where our defect was charged (mostly O–H), and too small in 15 of the 22 where it was neutral. On 6 shifts between two forms of a guest, mostly in heavily doped or implanted samples, r²SCAN's mean miss was 2.55 eV (89%), with every sign right. Most of that miss is from two shifts in SiO₂ between forms of opposite charge, which it made about 2.5 times too large.", "known_error": "In our tests in r²SCAN, a cell about twice as large moved 35 shifts at 16 charged defects by a mean 0.02 eV (1.5% of their mean size) and at most 0.08, and 12 shifts at 6 neutral ones by a mean 0.04 eV (6%) and at most 0.15, at a deep defect in silicon. A cutoff of 600 eV with harder PAW files for the light elements moved 20 shifts by a mean 0.01 eV (0.7%). Like atoms' core levels in the perfect cells differ by up to 0.04 eV, and mostly by under 0.01, so a shift of under 0.1 eV means little. Searching 61 defects again, with three times the random moves, found a lower state at 7 of their 183 stable charges (4%).", "lines": [{"line": "Sn 3d", "atom": "Sn1", "which": "the defect's own Sn", "neighbours_in_r²SCAN": "5 O at 1.96 to 2.07 Å", "Bader_charge_in_r²SCAN_e": 2.45, "against": "the line of Sn_Ga(+1) in the same crystal", "shift_eV": {"r²SCAN": -0.55, "HSE06": -0.57, "PBEsol": -0.52}, "agreement_between_methods": "The three methods agree on the sign. They span 0.05 eV, or 9% of their mean size.", "parts_in_r²SCAN_eV": {"initial_state": -0.56, "screening": 0.01}, "alignment_and_images_included_in_r²SCAN_eV": -0.32, "reference_sites_in_r²SCAN": [{"neighbours": "5 O at 1.97 to 2.12 Å", "Bader_charge_e": 2.44}]}, {"line": "Zn 2p", "atom": "Zn2", "which": "part of the defect itself, on no site of Zn's own or sharing one", "neighbours_in_r²SCAN": "5 O at 1.97 to 2.38 Å", "Bader_charge_in_r²SCAN_e": 1.33, "against": "the line of Zn in the perfect crystal", "shift_eV": {"r²SCAN": -0.05, "HSE06": -0.05, "PBEsol": -0.05}, "agreement_between_methods": "The three methods agree that it's within 0.1 eV of zero. They span 0.00 eV.", "parts_in_r²SCAN_eV": {"initial_state": -0.04, "screening": -0.01}, "alignment_and_images_included_in_r²SCAN_eV": 0.04, "reference_sites_in_r²SCAN": [{"neighbours": "5 O at 1.97 to 2.34 Å", "Bader_charge_e": 1.33}]}, {"line": "O 1s", "atom": "O10", "which": "the O whose bonds the defect changes most, or one of several such, which is on or near a site of its own, 2.0 Å from the nearest part of the defect", "neighbours_in_r²SCAN": "3 Zn at 1.99 to 2.05 Å and 1 Sn at 2.07 Å", "Bader_charge_in_r²SCAN_e": -1.29, "against": "the line of O on the same kind of site in the perfect crystal", "shift_eV": {"r²SCAN": 0.15, "HSE06": 0.15, "PBEsol": 0.13}, "shift_from_the_mean_line_of_all_its_sites_eV": {"r²SCAN": 0.22, "HSE06": 0.21, "PBEsol": 0.23}, "agreement_between_methods": "The three methods agree on the sign. They span 0.02 eV, or 14% of their mean size.", "parts_in_r²SCAN_eV": {"initial_state": 0.25, "screening": -0.1}, "alignment_and_images_included_in_r²SCAN_eV": 0.04, "reference_sites_in_r²SCAN": [{"is_this_atom's": true, "share": 0.25, "neighbours": "2 Ga at 1.88 to 2.15 Å and 2 Zn at 1.97 to 1.98 Å", "Bader_charge_e": -1.3, "shift_from_the_mean_eV": 0.07}, {"share": 0.25, "neighbours": "2 Ga at 1.89 to 1.90 Å and 2 Zn at 1.99 to 2.34 Å", "Bader_charge_e": -1.3, "shift_from_the_mean_eV": 0.27}, {"share": 0.25, "neighbours": "1 Zn at 1.98 Å and 3 In at 2.15 to 2.17 Å", "Bader_charge_e": -1.28, "shift_from_the_mean_eV": -0.24}, {"share": 0.25, "neighbours": "1 Ga at 1.94 Å and 3 In at 2.21 to 2.23 Å", "Bader_charge_e": -1.3, "shift_from_the_mean_eV": -0.1}]}], "structure_in_r²SCAN": {"shape": "One Sn lies on a 5-fold site of Ga, with 5 O at 1.96 to 2.07 Å. One Zn lies on a 5-fold site of Ga, with 5 O at 1.97 to 2.38 Å. Those two atoms are 3.17 Å apart.", "largest_force_eV_per_Å": 0.02, "triplet_above_the_closed_shell_at_this_structure_and_k_point_eV": 2.53, "nearest_and_most_shifted_atoms": {"columns": "atom, x, y and z (Å from the defect's middle), Bader charge (e), and initial-state shift (eV; O 1s, Sn 3d and Zn 2p) from its own site in the perfect crystal, or for one of the defect's own atoms from its reference", "rows": ["Sn1 -0.847 -0.488 1.249 +2.45 -0.56", "Zn2 0.847 0.488 -1.249 +1.33 -0.04", "O3 0.844 0.490 1.134 -1.29 -0.01", "O4 0.797 0.457 -3.221 -1.29 -0.26", "O5 2.483 -0.566 -0.885 -1.29 -0.39", "O6 0.749 2.434 -0.881 -1.29 -0.39", "O7 -2.556 0.547 1.125 -1.30 +0.35", "O8 -0.806 -2.485 1.117 -1.30 +0.35", "O9 -0.878 -0.508 3.278 -1.30 +0.39", "O10 -0.886 -0.511 -0.818 -1.29 +0.25", "Zn11 -2.543 0.472 -1.302 +1.32 +0.11", "Zn12 -0.860 -2.439 -1.305 +1.32 +0.10", "Zn13 2.535 -0.497 1.329 +1.34 -0.16", "Zn14 0.832 2.450 1.328 +1.34 -0.16", "Zn15 4.109 0.464 -1.236 +1.32 -0.14", "Zn16 2.454 3.328 -1.233 +1.33 -0.15"]}, "references": {"Sn_Ga(+1)": "One Sn lies on a 5-fold site of Ga, with 5 O at 1.97 to 2.12 Å."}, "primitive_cell_Å": ["6.6346 0.0248 0.0275", "-1.6479 2.8543 0.0000", "1.6985 0.9806 8.6074"], "supercell_matrix": [[-2, -3, 1], [0, 3, -1], [-1, -3, -1]], "nearest_image_Å": 13.2}, "run_times": ["r²SCAN relaxation in VASP, with core levels and a triplet's single point, 2 runs (168 atoms): 1,934 to 3,264 s each on 16 vCPUs (AMD EPYC, Intel Xeon).", "r²SCAN relaxation of the perfect cell in VASP, with core levels (168 atoms): 1,183 s on 16 vCPUs (AMD EPYC).", "r²SCAN single point in VASP, and its Bader charges in critic2, 3 runs (168 atoms): 760 to 1,367 s each on 16 vCPUs (AMD EPYC).", "r²SCAN single points without a core hole and with each, in VASP, from a semilocal warm-up, 4 runs (168 atoms): 1,094 to 4,016 s each on 16 vCPUs (AMD EPYC).", "HSE06 single point without a core hole, in VASP, from a semilocal warm-up, 3 runs (168 atoms): 2,800 to 3,777 s each on 16 vCPUs (AMD EPYC, Intel Xeon).", "HSE06 single point with a core hole, in VASP, from a semilocal warm-up, 9 runs (168 atoms): 2,747 to 3,961 s each on 16 vCPUs (AMD EPYC, Intel Xeon).", "PBEsol single points without a core hole and with each, in VASP, from a semilocal warm-up, 4 runs (168 atoms): 537 to 3,202 s each on 16 vCPUs (AMD EPYC).", "PBEsol single point without a core hole, in VASP, from a semilocal warm-up (168 atoms): 293 s on 16 vCPUs (AMD EPYC)."]}